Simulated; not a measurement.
{"formula": "Nb4AuC3", "space_group": "P6_3/mmc", "property": "electric field gradients and quadrupole couplings", "method": {"name": "r²SCAN", "program": "dft", "known_error": "These runs use's own PAW data, which differ from the ground state's."}, "notes": ["The gradients are for atoms at rest. Vzz is the tensor's principal value of largest size. A coupling is the size of eQVzz/h, for the isotope's tabulated quadrupole moment Q (Stone, IAEA, INDC(NDS)-0833, 2021). A site's number counts its element's sites in the structure's order.", "Spin–orbit coupling is left out, which can move the gradients at and beside Au. In our tests it moved some heavy elements' by next to nothing, and Bi's in Bi₂Se₃ by over half."], "structure": {"cell": {"a": 3.153, "c": 24.393}, "sites": [["Nb", "4e", 0, 0, 0.1557], ["Nb", "4f", "1/3", "2/3", 0.0546], ["Au", "2c", "1/3", "2/3", 0.25], ["C", "2a", 0, 0, 0], ["C", "4f", "1/3", "2/3", 0.6081]], "relaxed_in": "r²SCAN", "starting_structure": "a calculated one from the Open Quantum Materials Database"}, "values": {"sites": {"Nb1": {"Vzz_1e21_V_per_m2": 4.39, "asymmetry": 0.0, "isotope": "93Nb", "quadrupole_coupling_size_MHz": 34.0, "highest_NQR_line_MHz": 5.66}, "Nb2": {"Vzz_1e21_V_per_m2": -1.39, "asymmetry": 0.0, "isotope": "93Nb", "quadrupole_coupling_size_MHz": 10.8, "highest_NQR_line_MHz": 1.79}, "Au": {"Vzz_1e21_V_per_m2": -34.1, "asymmetry": 0.0, "Vzz_axis": "along c", "isotope": "197Au", "quadrupole_coupling_size_MHz": 451, "highest_NQR_line_MHz": 225}, "C1": {"Vzz_1e21_V_per_m2": -0.33, "asymmetry": 0.0}, "C2": {"Vzz_1e21_V_per_m2": 0.13, "asymmetry": 0.0}}}, "ground_state": {"method": "r²SCAN", "program": "dft", "energy_above_hull_meV_per_atom": 35, "magnetic_order": "none"}, "notes_on_the_results": {"notes": ["By Löwdin's projections in the DFT code, Au's d orbitals hold 9.59 electrons, and dxy + dx²−y² − (dxz + dyz)/2 − dz² is +0.07, with z along the axis of Vzz. These counts move charge from anions to cations, so they compare only between sites with like neighbours, and to about 0.03 electron. A positive imbalance makes Vzz more positive, but uneven p orbitals, which aren't counted, often outweigh it.", "The gradient at Au is less sure than the known error says. Those of linear gold(I) were 11 to 38% too small, and those of square-planar gold(III) up to 1.9 mm/s off, most of all where the measured one is near zero.", "At Nb1, Nb2, C1 and C2, a coarser mesh of k-points may change the gradient by up to a quarter, or by 0.04 × 10²¹ V/m² where it is small."]}, "run_times": {"this_property": ["r²SCAN single point with electric field gradients (16 atoms, 1,200 k-points): 95 s on 4 vCPUs (Intel Xeon).", "r²SCAN single point with electric field gradients on a coarser k-mesh as a check (16 atoms, 512 k-points): 29 s on 4 vCPUs (Intel Xeon).", "r²SCAN single point (16 atoms, 512 k-points): 44 s on 4 vCPUs (Intel Xeon).", "Together these used 11 vCPU-minutes."]}}